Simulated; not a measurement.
{"formula": "TiCu5Au6", "space_group": "Immm", "property": "optical response and colour of a metal", "method": {"name": "r²SCAN", "program": "dft", "known_error": "In our tests on 21 metals, its reflectance near 633 nm missed the measured one by 4 percentage points in the median, but by 19 to 28 in copper, TiN and AuAl₂, and in an earlier test by 38 in VN."}, "notes": ["The spectrum is that of independent particles, without local fields or spin–orbit coupling. The free electrons' damping isn't calculated, but taken as 0.1 eV. The transitions between bands are smeared by 0.1 eV, and their lifetimes, which would smooth peaks and dips, are left out.", "A reflectance is a flat surface's at normal incidence, and the colour is that of its mirror reflection in daylight. They and ε are means over polarisations. The film is free-standing and has that mean ε, and the sunlight is AM1.5G. The sphere is far smaller than the wavelength, and a value for a range is a mean over photon energy.", "r²SCAN puts the filled d bands of Cu and Au too high, so any transitions from them begin too low, in a true metal by some tenths of an eV.", "The lowest plasmon is taken as the first energy at which ε₁ rises through zero with an ε₂ under 2, or under 5 if that zero is sharp."], "values": {"unscreened_plasma_energy_of_free_electrons_eV": 4.28, "least_unscreened_plasma_energy_over_polarisations_eV": 2.92, "polarisation_of_plasmon_and_onset": "along b", "lowest_plasmon_eV": null, "interband_onset_eV": null, "reflectance_percent": {"450 nm": 66, "550 nm": 71, "633 nm": 70, "650 nm": 70}, "permittivity_at_633_nm": {"ε1": -16, "ε2": 31}, "interband_ε2": {"0.5 eV": 87, "0.75 eV": 64, "1 eV": 45, "1.25 eV": 36, "1.5 eV": 35, "2 eV": 29, "3 eV": 9.1, "5 eV": 5.2}, "plasmonic_quality_−ε1/ε2_at_633_nm": 0.5, "colour_CIELAB": {"L*": 87, "a*": -2, "b*": 3, "C*": 4}, "sunlight_absorbed_by_an_opaque_piece_percent": 31, "daylight_through_a_10_nm_film_percent": 17, "width_of_hyperbolic_range_eV": 0.0, "absorption_of_a_small_sphere_in_water_um2_per_um3": {"400 to 700 nm": 14, "700 to 1350 nm": 3.7}, "mean_interband_ε2_from_800_to_2500_nm": 50}, "structure": {"cell": {"a": 4.339, "b": 6.384, "c": 12.9}, "sites": [["Ti", "2a", 0, 0, 0], ["Cu", "2d", 0.5, 0, 0.5], ["Cu", "4i", 0, 0, 0.3317], ["Cu", "4j", 0.5, 0, 0.1591], ["Au", "4h", 0, 0.239, 0.5], ["Au", "8l", 0, 0.253, 0.1694]], "relaxed_in": "r²SCAN", "starting_structure": "a calculated one from the Alexandria database"}, "ground_state": {"method": "r²SCAN", "program": "dft", "energy_above_hull_meV_per_atom": 45, "magnetic_order": "none"}, "notes_on_the_results": {"notes": ["The free electrons' plasma energy is 4.28 eV (4.6 along a, 5.1 along b and 2.9 along c). The plasmon is given for light polarised along b, where the crystal conducts best. That polarisation's ε₁ first rises through zero at 1.24 eV, but with an ε₂ of 31 that is too damped to count as a plasmon. That polarisation has no plasmon up to 23 eV.", "For light polarised along b, the ε₂ of the transitions between bands is already over 1 at 0.3 eV, the lowest energy that is looked at, so no onset is given.", "At 633 nm, depending on the polarisation, it reflects 68% along a, 71% along b and 73% along c, a contrast of 5 points.", "The absorption of a small sphere of it in water has no strong, clear peak between 0.5 and 5 eV, but rises to 82 μm² per μm³ by 5 eV. The sphere's plasmon needs ε₁ near −3.5 and a small ε₂.", "From 0.37 eV to 0.71 eV, ε₁ is negative for one polarisation and positive for another, and that is the widest of several such stretches. But to count as hyperbolic it has to be larger in size than ε₂ in both, and no such range is 0.05 eV wide. Within that stretch it comes nearest at 0.52 eV, where ε is −79 + 106i along a, −100 + 78i along b and 15 + 106i along c."]}, "run_times": {"this_property": ["r²SCAN single point with independent-particle optics (12 atoms, 320 k-points, 160-point k-mesh for the optics, 173 bands, k·p interpolation between the k-points): 2.4 min on 4 vCPUs (Intel Xeon)."]}}